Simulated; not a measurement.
{"material": "amorphous Ge₄₇Te₂₇Se₂₆", "nominal_atomic_percent": {"Ge": 47.0, "Se": 26.0, "Te": 27.0}, "how_its_cells_were_made": "A learned potential (a NEP) cooled 6 melts of about 100 atoms (starting temperature 1200 K) at 0.7 to 2.1 K/ps, under 0.3 GPa, and another, PET-MAD, annealed them. VASP, in r²SCAN+rVV10 without spin, then relaxed each glass's atoms and volume at 0 K. The melts were cooled under a load, which was chosen to bring six trial glasses near their measured densities. So fast a quench leaves more disorder than a real glass has, and the composition may really crystallise or unmix.", "cell": "Number 5 of 6. One cell's values scatter about the glass's.", "atoms_in_the_cell": {"Ge": 47, "Se": 26, "Te": 27}, "structure": {"method": "A learned potential's quench, last relaxed in r²SCAN+rVV10 by our DFT code.", "cubic_cell_side_angstrom": 14.19, "positions_angstrom": {"Ge": [[8.58, 2.12, 6.7], [12.83, 9.89, 9.11], [8.72, 2.6, 9.1], [4.48, 7.59, 10.44], [5.69, 9.13, 6.56], [11.21, 2.56, 11.55], [9.04, 12.63, 7.01], [2.81, 6.85, 6.79], [2.33, 10.63, 13.21], [11.69, 10.58, 4.93], [5.69, 0.9, 12.93], [4.78, 11.02, 12.87], [12.09, 1.83, 0.52], [1.12, 0.26, 7.7], [0.62, 6.23, 4.68], [9.78, 2.03, 1.3], [7.46, 13.48, 14.07], [12.96, 8.65, 0.57], [12.88, 6.79, 11.0], [2.5, 8.09, 12.76], [9.47, 5.91, 2.5], [13.64, 2.61, 10.73], [12.71, 12.25, 6.54], [3.03, 11.71, 5.81], [3.76, 9.67, 2.83], [7.95, 9.57, 13.81], [3.04, 13.58, 10.73], [5.98, 7.56, 0.32], [9.74, 9.97, 10.13], [6.32, 13.83, 3.74], [11.15, 13.71, 7.98], [6.27, 3.93, 0.27], [1.39, 2.41, 4.84], [6.04, 4.93, 8.28], [1.18, 1.98, 12.49], [11.91, 7.99, 4.75], [8.2, 9.11, 7.02], [10.62, 7.52, 0.75], [0.37, 4.23, 1.24], [4.07, 2.81, 1.26], [4.39, 1.08, 6.82], [8.07, 5.53, 11.51], [0.67, 14.1, 13.94], [12.53, 4.98, 7.25], [10.88, 11.64, 0.39], [5.03, 2.81, 5.01], [0.18, 10.14, 2.24]], "Se": [[2.18, 2.35, 7.27], [0.15, 10.96, 7.69], [3.05, 1.73, 10.97], [6.37, 2.05, 3.15], [2.94, 12.97, 8.4], [9.59, 9.53, 1.63], [12.58, 4.0, 13.84], [0.19, 8.64, 10.36], [12.49, 10.35, 13.16], [13.71, 0.49, 9.43], [7.27, 0.06, 6.42], [4.06, 0.46, 0.47], [11.59, 11.65, 10.16], [5.35, 11.15, 5.3], [5.93, 9.35, 11.65], [12.96, 6.83, 2.95], [3.71, 5.12, 8.38], [1.29, 12.24, 11.71], [13.67, 4.0, 5.17], [5.28, 12.95, 11.43], [2.21, 3.8, 13.72], [8.89, 14.05, 1.81], [13.45, 7.34, 6.56], [0.18, 13.78, 5.58], [5.63, 5.73, 12.86], [10.95, 8.69, 8.26]], "Te": [[3.6, 14.07, 4.42], [9.72, 0.52, 10.26], [0.18, 6.82, 13.4], [0.2, 4.84, 9.44], [6.76, 5.69, 2.29], [14.12, 1.51, 2.11], [6.31, 2.95, 9.95], [3.64, 9.15, 8.27], [10.25, 4.6, 9.73], [12.24, 14.08, 13.0], [10.19, 3.55, 3.37], [11.03, 1.54, 6.12], [7.08, 7.12, 9.32], [8.88, 11.92, 12.5], [4.87, 7.13, 5.09], [7.15, 4.33, 5.89], [1.54, 9.51, 4.47], [9.02, 10.98, 4.92], [3.31, 7.5, 1.11], [8.68, 3.19, 13.41], [7.66, 11.22, 8.76], [2.24, 11.67, 1.46], [9.56, 6.82, 5.02], [12.58, 12.01, 2.86], [6.03, 11.44, 0.99], [9.63, 7.62, 12.38], [3.16, 4.35, 4.03]]}}, "density": {"method": "The volume that VASP's r²SCAN+rVV10 gave after the learned potential's quench.", "known_error": "It was about 4% under the measured density in 32 chalcogenide glasses and films.", "g_per_cm3": 5.18}, "thermal_conductivity": {"method": "Calculated by the harmonic theory of Allen and Feldman, in r²SCAN+rVV10 without spin, by our plane-wave PAW DFT code. That relaxed the cell's atoms again at its volume, to 0.003 eV/Å, and found its force constants by perturbation theory, at 300 eV and Γ. They were interpolated to 4×4×4 wavevectors. The long-ranged forces of the Born charges are left out in this cell, where the filled and empty levels at that k-point, which may be a defect's, lie within 0.5 eV, and the levels there are smeared by 0.05 eV. A mode's diffusivity sums its couplings to the others by the heat flux, and we gave that sum's delta function a Gaussian's standard deviation of 0.36 meV, which is four spacings of the lower half of the modes. The modes have Bose–Einstein statistics, and the structure is frozen at every temperature. Anharmonicity, the long free paths of sound waves, any electrons' heat and a film's interfaces are left out.", "known_error": "It usually reads low, and it failed its check on changes. For about 35 chalcogenide glasses and films at room temperature, it gave a median of about 0.75 of the measured value, and 0.6 to 1.15 for eight in ten. Most bulk selenides read about 0.7, as did Ge₂Sb₂Te₅, the best-measured film, while one laboratory's films and two Te-rich glasses mostly read high. It followed the changes among bulk Ge–Ga–Se glasses, but among like tellurides it did worse than assuming none. Other temperatures are unchecked, and many such glasses soften or crystallise below 600 K.", "at_300_k_w_per_m_k": 0.172, "along_x_y_and_z_at_300_k_w_per_m_k": [0.183, 0.183, 0.149], "by_temperature_w_per_m_k": {"100 K": 0.157, "150 K": 0.166, "200 K": 0.169, "250 K": 0.171, "300 K": 0.172, "400 K": 0.173, "500 K": 0.173, "600 K": 0.173}}, "notes_on_the_results": {"remarks": ["1 of the 6 melts showed Bragg peaks at first, and ended amorphous only when cooled again, faster."]}, "run_times": ["r²SCAN+rVV10 relaxation, perturbation theory and Allen–Feldman sums in our DFT code (100 atoms): 1,208 s on 16 vCPUs (Intel Xeon)."]}